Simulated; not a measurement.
{"property": "adsorption energy", "adsorbate": "O3", "adsorbate_name": "ozone", "adsorbate_formula": "O3", "surface": "bare Cu(100)", "series": ["Adsorption of oxidants on bare Cu(100), changing the oxidant", "Adsorption of O3 on bare Cu, changing the face"], "definition": "The energy of the slab with one adsorbate, less those of the relaxed clean slab and the free adsorbate, so that a negative one means binding. It has no zero-point, thermal or spin–orbit term.", "method": "Plane-wave PAW DFT, with a dipole correction and Gaussian smearing of 0.2 eV, extrapolated to none. r²SCAN+rVV10 relaxed the slabs at a cutoff of 570 eV with a shifted 2×2 mesh, and their energies are single points with a shifted 4×4 mesh. rev-vdW-DF2 and vdW-DF2 each relaxed the lowest structure and its references again, with no search of its own (so a looser form may be lower in it) and with the slab scaled to its own lattice, at 510 eV (570 for vdW-DF2). The free adsorbate is in a box, at Γ with 0.01 eV of smearing. The DFT code's cutoffs are the middle of a smooth edge, and its single points have its search for lower electronic states. The slab's runs have no spin.", "slab": "The slab was cut from the bulk crystal, with 4 atomic layers. The lowest 2 are held at the bulk's places. Its cell has 64 Cu, and one adsorbate on one side, which is 0.99 per nm².", "search": "The learned potential PET-MAD with D3 and another learned potential proposed poses from 208 starts and 24 further moves. DFT took a few steps in 6 trials, and went on to relax 3. The search was for the whole molecule, and didn't look for its reactions, whose products may lie much lower. Starts were put in contact, so a barrier may lie between the gas and a structure here.", "known_errors": "Against 16 measured energies of NH₃ and small organic molecules on Cu, Ag, Au and Pt, r²SCAN+rVV10 failed our check. It missed them by 0.22 eV on average (31% of their mean), always binding too strongly, and changes between like cases by 0.22 eV (42%). The other methods' errors in the energies were 11% in rev-vdW-DF2, 34% in vdW-DF2 and 55% in RPBE (4 cases). Against the RPA on its own structures, on Cu, Ru, Mo and TiN, r²SCAN+rVV10 bound molecules more strongly by 0.42 eV on average (44%, in 38 cases), and atoms and radicals by 0.45 eV (12%, in 17). rev-vdW-DF2 did so by 21% and 13%. In 70 random cases, two searches that were at least as thorough as this one differed by over 0.05 eV in five (by up to 1.2 eV, or about 50%), and in a sixth only one of them found a minimum with the molecule whole. So a lower structure is missed in a few per cent or more. In 25 cases, 1.3 to 2 times the area moved the energy by 0.02 eV on average (1%), and 0.19 at most. On ten metallic faces two more held layers moved CO's and O's energies by 0.06 eV on average (2%), and by 0.13 at most.", "adsorption_energy_eV": {"r²SCAN+rVV10": -3.7, "rev-vdW-DF2": -3.11, "vdW-DF2": -3.11}, "agreement": "The 3 functionals agree on the sign. They span 0.59 eV, or 16% of r²SCAN+rVV10's value.", "lower_product_from_another_start": {"about": "So in r²SCAN+rVV10 the whole adsorbate is at best metastable. The barrier to this wasn't calculated and may be high, and other products may lie lower.", "binding": "It is split into O (bonded to the surface's Cu) and O2 (bonded to the surface's Cu). Within the adsorbate 1 O–O bond opened.", "energy_from_the_same_zero_eV": {"r²SCAN+rVV10": -5.79, "rev-vdW-DF2": -4.85, "vdW-DF2": -4.78}}, "log10_of_the_desorption_rate_per_s": {"about": "Only an estimate, which takes the binding energy for the barrier. Its prefactor of 1e16 per second is assumed, and could be off by two or three powers of ten. Each 0.1 eV of error in the energy is about another, and r²SCAN+rVV10 mostly binds too strongly, so the true rate is probably higher, and may lie outside the range. A reaction may come first.", "150 °C": {"r²SCAN+rVV10": -28, "range_over_the_functionals": [-28, -21]}, "300 °C": {"r²SCAN+rVV10": -17, "range_over_the_functionals": [-17, -11]}}, "in_r²SCAN+rVV10": {"geometry": {"about": "A bond here is a distance within 0.4 Å of the sum of two covalent radii, or 0.3 Å with H.", "binding": "2 of its O are each bonded to 2 Cu of the surface.", "bonds_to_the_surface": {"adsorbate O (which had bonds to 1 O) to surface Cu": {"ang": [1.95, 1.95, 1.95, 1.95], "bond_index_ICOBI": [0.22, 0.22, 0.22, 0.22]}}, "height_of_its_lowest_O_over_the_outermost_Cu_ang": 1.49, "its_most_changed_bonds_free_and_adsorbed_ang": {"O–O": [[1.257, 1.435], [1.257, 1.434]]}, "largest_move_in_the_slab_but_for_H_ang": {"Cu": 0.12}, "shortest_distance_to_its_periodic_images_ang": 7.71}, "parts_of_the_energy_eV": {"straining_the_slab": 0.15, "straining_the_adsorbate": 1.24, "joining_the_two_in_those_shapes": -5.09}, "rVV10's_term_within_the_whole_eV": -0.23, "bader_charges_e": {"net_on_the_adsorbate's_atoms": -1.19, "at_its_closest_bonds_before_and_after": {"adsorbate O (which had bonds to 1 O)": [-0.12, -0.58], "surface Cu": [-0.02, 0.24]}}, "dipole_of_the_free_adsorbate_debye": 0.65, "work_function_clean_and_covered_eV": [4.66, 5.16], "d_band_centre_of_the_clean_site_from_the_fermi_level_eV": {"Cu": -2.5}, "vibrations": {"about": "Harmonic and unscaled. The slab is fixed but for atoms bonded to the adsorbate (unless 6.5 or more times as heavy as their partner), so some modes are partly the slab's. The zero-point change is with all of it fixed. The adsorbed list has only modes with over 12% of their kinetic energy on the adsorbate. Modes against the surface are rough, and those under 100 cm⁻¹ aren't listed.", "free_per_cm": [1244, 1152, 749], "adsorbed_per_cm": [820, 562, 534, 396, 380, 380, 374, 207, 179, 153, 128, 112, 105], "change_of_zero_point_energy_on_adsorption_eV": 0.03}, "structure": {"about": "In Å, from the slab's nearest atom, with z along the outward normal.", "cell_ang": [[10.07, 0.0, 0.0], [0.0, 10.07, 0.0], [0.0, 0.0, 22.0]], "adsorbate": ["O 1.33 -0.11 1.41", "O 1.33 -1.29 2.23", "O 1.33 -2.47 1.41"], "nearest_atoms_of_the_slab": ["Cu 0.00 0.00 0.00", "Cu 2.67 -2.59 0.00", "Cu 2.66 0.00 0.00", "Cu 0.00 -2.59 0.00", "Cu 0.07 2.51 -0.11", "Cu 2.60 -5.10 -0.11", "Cu 2.60 2.52 -0.11", "Cu 0.07 -5.10 -0.11", "Cu 1.33 -1.29 -1.81", "Cu 1.33 1.21 -1.81", "Cu 1.33 -3.79 -1.81"]}}, "as_the_other_functionals_relaxed_it": {"rev-vdW-DF2": {"lattice_longer_by_percent": 1.3, "bond_from_its_O_to_Cu_ang": 1.97}, "vdW-DF2": {"lattice_longer_by_percent": 5.4, "bond_from_its_O_to_Cu_ang": 2.0}}, "orbital_levels_from_the_vacuum_eV": {"about": "An empty level within 1.2 eV of the vacuum is left out.", "r²SCAN+rVV10": {"free_adsorbate": {"highest_filled": -8.2, "lowest_empty": -6.0}}}, "runs_below": "They are those on the slab with its adsorbate, and any that ran out of memory. The references' had like inputs, and are left out with their warnings. The first steps were stopped after six on purpose, which the DFT code can call a failure.", "run_times": ["relaxations with a learned potential, and not DFT (67 atoms): 18 s on one shared H100.", "search for poses with the learned potential PET-MAD-S 1.6.0 and D3 (67 atoms): 344 s on 16 vCPUs (Intel Xeon).", "r²SCAN+rVV10 first steps from several poses in the DFT code, 3 runs (67 atoms): 131 to 440 s each on 8 vCPUs (AMD EPYC).", "r²SCAN+rVV10 relaxation, 2 runs (67 atoms): 132 to 193 s each on 8 vCPUs (AMD EPYC).", "r²SCAN+rVV10 forces at displaced structures, for vibrations, in the DFT code (67 atoms): 2,073 s on 8 vCPUs (AMD EPYC).", "r²SCAN+rVV10 single point, 2 runs (67 atoms): 144 to 379 s each on 16 vCPUs (AMD EPYC).", "rev-vdW-DF2 relaxation, 2 runs (67 atoms): 58 to 62 s each on 8 vCPUs (AMD EPYC).", "rev-vdW-DF2 single point, 2 runs (67 atoms): 37 to 55 s each on 16 vCPUs (AMD EPYC).", "vdW-DF2 relaxation, 2 runs (67 atoms): 77 to 173 s each on 8 vCPUs (AMD EPYC).", "vdW-DF2 single point, 2 runs (67 atoms): 48 to 58 s each on 16 vCPUs (AMD EPYC)."]}